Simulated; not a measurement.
{"formula": "NiRhSb6", "space_group": "C2/m", "property": "plasma frequency and Fermi velocity", "method": {"name": "r²SCAN+rVV10", "program": "The DFT code and BoltzTraP2 26.3.1", "known_error": "In our tests on 28 metals, its plasma frequencies missed the measured ones by 13% in the median and were mostly too high, most of all in the magnets Fe and FeSn, at 1.7 and 2.6 times the measured."}, "notes": ["BoltzTraP2 interpolated the bands from 1062 irreducible k-points. The sums over the Fermi surface are at 300 K, without spin–orbit coupling. The plasma frequency is Drude's, unscreened. All electrons are taken to have one mean free path λ, which isn't calculated. Correlations that make electrons heavier are left out."], "structure": {"cell": {"a": 13.023, "b": 9.231, "c": 9.209, "beta": 134.99}, "sites": [["Ni", "4e", 0.25, 0.25, 0], ["Rh", "4f", 0.25, 0.25, 0.5], ["Sb", "4i", 0.1531, 0, 0.312], ["Sb", "4i", 0.1589, 0, 0.9951], ["Sb", "8j", 0.0038, 0.3383, 0.6604], ["Sb", "8j", 0.1617, 0.3438, 0.1581]], "relaxed_in": "r²SCAN+rVV10", "starting_structure": "a calculated one from the Alexandria database"}, "values": {"plasma_frequency_eV": 2.33, "rms_fermi_velocity_1e5_m_per_s": 3.71, "resistivity_times_mean_free_path_1e-16_ohm_m2": 35.3, "lowest_plasma_frequency_eV": 2.09, "highest_plasma_frequency_eV": 2.52, "resistivity_times_mean_free_path_along_best_axis_1e-16_ohm_m2": 31.6, "resistivity_times_mean_free_path_along_worst_axis_1e-16_ohm_m2": 42.6}, "ground_state": {"method": "r²SCAN+rVV10", "program": "dft", "energy_above_hull_meV_per_atom": 27, "magnetic_order": "none"}, "notes_on_the_results": {"notes": ["The plasma frequency is 2.52 eV along b, 2.38 at 6° from a and 2.09 at 6° from the normal to the ab plane, with a root mean square of 2.33. On their own k-mesh, these sums have 0.37 states per eV and atom at the Fermi level.", "The resistivity times λ is 31.6 × 10⁻¹⁶ Ω m² along b, 33.6 at 10° from a and 42.6 at 10° from the normal to the ab plane, with a harmonic mean of 35.3."]}, "run_times": {"this_property": ["r²SCAN+rVV10 single point with band energies, 7 runs (16 atoms, 108 k-points): from 12 s (bands at 57 k-points) to 2.0 min (bands at 320 k-points) on 16 vCPUs, summing to 9.3 min.", "BoltzTraP2, band interpolation and Boltzmann transport, 4 runs (16 atoms, 6 bands): from 2 s (57 irreducible k-points) to 6 s (1,062 irreducible k-points) on 4 vCPUs (Intel Xeon), summing to 14 s.", "Together these used 2.5 vCPU-hours."]}}